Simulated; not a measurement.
{"formula": "LiNb3O8", "space_group": "Cmcm", "property": "point defect", "of": {"defect": "F on O's site", "site": ["O", "4c", 0, 0.9208, 0.25]}, "method": {"name": "r²SCAN supercell at one k-point, searched from several starting structures in PBEsol, relaxed in VASP, given its energies by single points in our DFT code, corrected for its size, and set against HSE06's band edges", "program": "VASP 6.6.1 for the supercells' structures, with our DFT code for their energies, our DFT code for the band edges and the permittivity, and pydefect 0.10.1 for the correction", "known_error": "Twenty donors' levels were 0.15 eV from measured ones on average, but the seven deeper than 0.1 eV were 0.4 off and the worst 1.4; formation energies were 0.5 eV off for Schottky and Frenkel pairs, nearly all in halides, and a like calculation of neutral oxygen vacancies was 0.8 eV off. All those tests but the oxygen vacancies' had VASP's energies for the supercells, and not our DFT code's. The cells weren't relaxed again in our DFT code, which would usually change the energies only slightly."}, "notes": ["Only the nearest neighbours are listed, so longer bonds may be left out. In such a compound of Nb, HSE06's gap may be too wide as well as too narrow, and the levels' depths err with it. The edges' error also passes into the formation energies of charged states, and of those with a shallow or localised carrier.", "The remaining notes are on the crystal's structure and ground state.", "In a wide-gap oxide of Ti, V, Nb, Ta, Mo or W, the gap in r²SCAN is typically 0 to 15% below the measured edge of absorption, by our tests."], "caution": "Some of these results are doubtful; see the notes after them.", "structure": {"cell": {"a": 3.804, "b": 20.675, "c": 8.832}, "sites": [["Li", "4c", 0, 0.0139, 0.25], ["Nb", "4c", 0, 0.2596, 0.25], ["Nb", "8f", 0, 0.1274, 0.5562], ["O", "4c", 0, 0.788, 0.25], ["O", "4c", 0, 0.9208, 0.25], ["O", "8f", 0, 0.0645, 0.0746], ["O", "8f", 0, 0.2039, 0.0919], ["O", "8f", 0, 0.3469, 0.0909]], "relaxed_in": "r²SCAN", "starting_structure": "a guess, made by putting other elements into another crystal's structure, and relaxing or resizing it with learned potentials"}, "values": {"host_band_gap_eV": 4.15, "stable_charges": [1, 0], "further_charges_may_be_stable": true, "transition_levels": [{"charges": "+1/0", "above_valence_band_eV": 3.97, "below_conduction_band_eV": 0.18}], "formation_energy_with_fermi_level_at_valence_band_top_eV": {"+1": -3.25, "0": 0.72}, "formation_energy_with_fermi_level_in_mid_gap_eV": -1.17, "growth_for_these_energies": {"favours_the_defect": "most", "chemical_potentials_from_elements_at_0_K_eV": {"F": -4.07, "O": -3.2}, "in_equilibrium_with": ["the phases into which the crystal would decompose, in its place", "solid Nb₂O₅ from the Materials Project", "solid LiNbO₃ from the Materials Project", "solid LiF from the Materials Project", "solid Nb₁₂O₂₉ from the Materials Project"]}, "unpaired_electrons": {"+1": 0, "0": 1}}, "ground_state": {"method": "r²SCAN", "program": "our DFT code", "energy_above_hull_meV_per_atom": 36, "magnetic_order": "none"}, "notes_on_the_results": {"notes": ["Charges from +1 to −1 were calculated, in a supercell of 72 atoms whose images lie 9.6 Å apart. There, at one mean-value k-point, away from Γ, VASP relaxed twelve defect structures with PBEsol, and then, with r²SCAN, the best at each charge that the defect held. A relaxation stops, often at its first step in the second functional, once it is predicted to gain under 4 meV more in the first or 8 meV in the second, and that gain is counted. One that runs out of steps may have up to 50 meV left. The size correction (after Kumagai and Oba) uses a static permittivity of 7 to 22 by axis. Of three sites it is on the one that is lowest at a charge of +1, by 0.10 and 1.01 eV in PBEsol. Its other charges were started only there, and on another site its levels may differ. Of the five sites that O has, only three were calculated.", "Aligned by the mean electrostatic potential, HSE06's valence-band top lies 0.70 eV below r²SCAN's, and its conduction-band bottom 0.36 eV above r²SCAN's, whose gap is 3.09 eV with the supercell's settings. Unless it is said below, a deep level stays put while those edges move, so its depth changes by that edge's shift.", "The formation energies and levels are from single points in our DFT code with r²SCAN, at the same k-point, on the structures that VASP relaxed: the perfect cell's and the defect's at a charge of +1, and also as the trapped electron distorts it. The elements' energies are our DFT code's too, as the chemical potentials are. The structures, the spins, the orbitals that decide which states count and the relaxation that follows a capture are VASP's. So are r²SCAN's own gap and band edges above.", "At the level (+1/0) the electron is localised on a single Nb (one with 1 F and 5 O neighbours), though it is at the point of spreading. Its energy is taken from the orbital that it fills, in the distorted cell with that orbital empty, since r²SCAN would spread it out, and moves with the conduction-band bottom from r²SCAN to HSE06. It isn't known whether the defect can turn negative, since no starting structure put a second electron into the first one's distortion.", "At a charge of +1, it has 1 Li at 1.87 Å and 2 Nb at 2.19 Å, where O had 1 Li at 1.92 Å and 2 Nb at 1.98 Å. At a charge of 0 the defect has the localised electron. 45% of its orbital is on one Nb, with 17% on another Nb nearby. The first Nb's 5 bonds to O, of 1.76 to 2.41 Å, lengthen by between 0.00 and 0.07 Å, and its bond to F, of 2.19 Å, lengthens by 0.03 Å.", "These energies put the crystal 22 meV per atom above its competing phases of other formulas, which is within the functional's error, so it is taken as level with them, which narrows the chemical potentials' range or fixes them.", "At a charge of 0 the defect can capture a hole from the valence-band top, which frees 3.97 eV. Its luminescence isn't settled, since no structure was found in which the atoms are at rest and the carrier is still tightly trapped in the same way. The hole is taken from its band's edge, though by this method it first traps itself in this crystal, by 0.77 eV, which would lower the zero-phonon line by as much.", "At a charge of −1 the extra electrons spread widely from each of the search's usual starting structures that settled in PBEsol, whose conduction band lies too low. So four distorted starting structures were relaxed again at a k-point where that band lies 0.33 eV higher. None gave a settled structure with those electrons localised in the gap. A DX centre isn't ruled out.", "F₂ and O₂ are taken as no richer than at 1000 K and 1 bar, and all else is at 0 K. With the Fermi level less than 3.25 eV above the valence-band top its energy is below zero, so it would form until it had pushed the Fermi level back.", "The remaining notes are on the crystal's structure and ground state.", "The crystal lies 36 meV per atom above another structure of this formula, a measured one (COD 9015591) in space group P2_1/c."]}, "run_times": {"this_property": ["Our DFT code, r²SCAN single point (24 atoms, 36 k-points): 11 s on 4 vCPUs (AMD EPYC).", "Our DFT code, HSE06 single point with band energies (24 atoms, 36 k-points, bands at 1 k-point): 84 s on 16 vCPUs (AMD EPYC).", "Our DFT code, r²SCAN single point with band energies (24 atoms, 80 k-points, bands at 4 k-points): 22 s on 4 vCPUs (AMD EPYC).", "Our DFT code, r²SCAN DFPT Γ-point phonons, permittivity and Born charges with their ground state (24 atoms, 36 k-points, further k-points of its own for the field's response): 49 s on 16 vCPUs (AMD EPYC).", "pydefect, finite-size charge corrections, 15 runs: 2 to 3 s each on 4 vCPUs, summing to 32 s.", "Our DFT code, r²SCAN single point, 3 runs (72 atoms, 1 k-point): from 17 s to 31 s (charged cell) on 4 vCPUs (Intel Xeon), summing to 73 s.", "Our DFT code, r²SCAN single point with band energies (24 atoms, 80 k-points, bands at 13 k-points): 28 s on 4 vCPUs (Intel Xeon).", "Its runs, timed or not, include those on the perfect crystal, and any on an element, but not those behind its hull of competing phases."]}}